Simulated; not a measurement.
{"formula": "Ba3ZnNb2O9", "space_group": "P-3m1", "property": "point defect", "of": {"defect": "Co on Zn's site"}, "method": {"name": "HSE06 supercell at one k-point, with the atoms held where r²SCAN left them after a search in PBEsol, and corrected for its size", "program": "VASP 6.6.1, with our DFT code for the band gap and the permittivities, and pydefect 0.10.1 for the correction", "known_error": "Twelve levels of V to Ni in five semiconductors, none an oxide or halide, lay 0.2 eV too near the valence band on average and up to 0.75."}, "notes": ["Charges from +3 to −1 were calculated, in a supercell of 90 atoms whose images lie 10.0 Å apart. There, at one mean-value k-point, away from Γ, VASP relaxed 26 defect structures with PBEsol, and then, with r²SCAN, the best at each charge that the defect held. A relaxation stops, often at its first step in the second functional, once it is predicted to gain under 4 meV more in the first or 8 meV in the second, and that gain is counted. One that runs out of steps may have up to 50 meV left. The size correction (after Kumagai and Oba) uses a static permittivity of 36 to 60 by axis.", "VASP then ran HSE06 on five of the defect's structures and on the perfect cell, with the atoms held. Those are the states that were stable in r²SCAN or might become so, with any other spin that lay lowest in PBEsol but that neither of the two could hold, and the hybrid hasn't tested any other charge. The valence-band top is the perfect cell's highest level, moved by r²SCAN's step from its k-point to the true top, and the gap of 4.4 eV is HSE06's by our DFT code.", "Where Co has a partly filled d or f shell, its levels are less sure, since its structures and spins come from semilocal functionals, and a hybrid too can misplace such a shell.", "Only the nearest neighbours are listed, so longer bonds may be left out.", "The remaining notes are on the crystal's structure and ground state.", "In a wide-gap oxide of Ti, V, Nb, Ta, Mo or W, the gap in r²SCAN is typically 0 to 15% below the measured edge of absorption, by our tests."], "caution": "Some of these results are doubtful; see the notes after them.", "structure": {"cell": {"a": 5.789, "c": 7.11}, "sites": [["Ba", "1a", 0, 0, 0], ["Ba", "2d", "1/3", "2/3", 0.3352], ["Zn", "1b", 0, 0, 0.5], ["Nb", "2d", "1/3", "2/3", 0.8227], ["O", "3e", 0.5, 0, 0], ["O", "6i", 0.1722, 0.8278, 0.6757]], "relaxed_in": "r²SCAN", "starting_structure": "a calculated one from the Materials Project"}, "values": {"host_band_gap_eV": 4.35, "stable_charges": null, "transition_levels": [{"charges": "+3/+2", "above_valence_band_eV": 0.44, "below_conduction_band_eV": 3.91}, {"charges": "+2/+1", "above_valence_band_eV": 0.63, "below_conduction_band_eV": 3.72}, {"charges": "+1/0", "above_valence_band_eV": 1.52, "below_conduction_band_eV": 2.83}, {"charges": "0/-1", "above_valence_band_eV": null, "below_conduction_band_eV": null}]}, "ground_state": {"method": "r²SCAN", "program": "our DFT code", "energy_above_hull_meV_per_atom": 0, "magnetic_order": "none"}, "notes_on_the_results": {"notes": ["A carrier is widely spread in the hybrid. In so small a cell its exchange with itself and the size correction then make its level too deep, so that isn't settled.", "As the Fermi level rises through the gap, the defect's charge seems to go from +3 to +2, then +1, then 0, then −1. (+3/+2) lies 0.44 eV above the valence-band top and 3.91 eV below the conduction-band bottom. (+2/+1) lies 0.63 eV above the valence-band top and 3.72 eV below the conduction-band bottom. (+1/0) lies 1.52 eV above the valence-band top and 2.83 eV below the conduction-band bottom. (0/−1) isn't settled, and came out 4.07 eV above the valence-band top and 0.28 eV below the conduction-band bottom.", "Counting from the valence-band top, the study from r²SCAN's energies, in the same gap, has (+3/+2) at 1.16 eV; (+2/+1) at 1.36 eV; (+1/0) at 1.97 eV; (0/−1) at 3.55 eV.", "At a charge of +1, with four unpaired electrons and 80% of the atoms' spin on one Co, it has 6 O at 1.94 to 2.10 Å, where Zn had 6 O at 2.13 Å. At a charge of 0, with three unpaired electrons and 91% of the atoms' spin on one Co, it has 6 O at 2.08 to 2.13 Å, where Zn had 6 O at 2.13 Å. At a charge of +2, with three unpaired electrons and 81% of the atoms' spin on one Co, it has 6 O at 1.76 to 2.10 Å, where Zn had 6 O at 2.13 Å. At a charge of −1, with two unpaired electrons and 71% of the atoms' spin on one Co, it has 6 O at 2.11 Å, where Zn had 6 O at 2.13 Å. At a charge of +3, with two unpaired electrons and 62% of the atoms' spin on one Co, it has 6 O at 1.77 to 2.00 Å, where Zn had 6 O at 2.13 Å.", "At a charge of +3, HSE06 leaves a force of 0.9 eV/Å, net of any in the perfect cell, on an atom, so that state might gain up to some tenths of an eV by relaxing. At a charge of −1 a carrier has a wide orbital, which in so small a cell gains up to 0.11 eV too much by exchange with itself, so it may be bound that much less.", "In r²SCAN another spin lay about as low at a charge of +2 and +1. The hybrid may not have been run with that spin, so such a charge may be more stable than it seems here.", "The charge +2 is stable by only 0.10 eV, which is within this method's error, so it may not be stable at all. In such a compound of Nb, HSE06's gap may be too wide as well as too narrow, and the levels' depths err with it."]}, "run_times": {"this_property": ["Our DFT code, r²SCAN single point (15 atoms, 4×4×4 k-mesh): 7 s on 4 vCPUs (AMD EPYC).", "Our DFT code, HSE06 single point with band energies (15 atoms, 36 k-points, bands at 2 k-points): 39 s on 16 vCPUs (AMD EPYC).", "Our DFT code, r²SCAN single point with band energies (15 atoms, 100 k-points, bands at 4 k-points): 12 s on 4 vCPUs (AMD EPYC).", "Our DFT code, r²SCAN DFPT Γ-point phonons, permittivity and Born charges with their ground state (15 atoms, 4×4×4 k-mesh, further k-points of its own for the field's response): 24 s on 16 vCPUs (AMD EPYC).", "pydefect, finite-size charge corrections, 35 runs: 2 to 3 s each on 4 vCPUs, summing to 92 s.", "Its runs, timed or not, include those on the perfect crystal, and the semilocal search for the defect's structures."]}}